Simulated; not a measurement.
{"formula": "Ta2Fe3Ru", "space_group": "P6_3/mmc", "property": "relaxed structure and formation energy", "method": {"name": "r²SCAN", "program": "dft", "known_error": "On magnetic metals in our tests, it missed measured formation enthalpies by 0.08 eV per atom and volumes by 2% on average. Its competing phases and elements may have used any of our builds. Put on one zero, their energies agreed within 0.13 meV per atom in nine of ten, but about one magnetic run in fifty ended in another state."}, "notes": ["A learned potential took the relaxation's first steps, and DFT finished it. No distortion of lower symmetry was looked for, except any that an order of spins or orbitals brings, so the crystal may be unstable against one.", "The values with spin–orbit coupling rest on a further run, with no atom moved and the spins started along c. All the others leave it out.", "The hull is built from a list of measured and predicted phases of these elements, in the same method. Most of those were relaxed by a learned potential and then loosely by DFT, which in a few left the potential's cell as it was.", "In our tests the cohesive energies of 22 transition metals missed by 0.4 eV per atom on average, and a compound carries its elements' errors in proportion.", "The states at the Fermi level are averaged over about 0.1 eV.", "The formation energy is relative to bcc Ta, ferromagnetic bcc Fe and hcp Ru.", "Our list of phases has no other structure of this formula, so none was compared.", "r²SCAN puts the magnetic metals Cr, Fe and Co too low in energy beside many of their compounds, so one that has been made can seem unstable, most of all where that element is among its competing phases. In our tests, the formation energies of CoSb, Co₂P, Zr₂Co, HfCo₂, FeGe, FeSi and Cr₃Si lay about 0.1 to 0.2 eV per atom above measured ones, but those of Pt's alloys with Cr or Fe (CrPt₃, FePt, FePt₃ and Fe₃Pt) lay about as far below.", "r²SCAN can give a metal moments that are too large, or that the real one lacks, and can choose the wrong order."], "values": {"formation_energy_eV_per_atom": -0.13, "energy_above_hull_meV_per_atom": 55, "cohesive_energy_eV_per_atom": 6.16, "band_gap_eV": 0.0, "states_at_fermi_level_per_eV_per_atom": 0.92, "unenhanced_sommerfeld_coefficient_mJ_per_K2_per_mol_of_atoms": 2.17, "density_g_per_cm3": 12.52, "volume_Å3_per_atom": 13.94, "magnetic_order": "antiferromagnetic", "kind_of_order_is_decided_in_this_method": true, "net_moment_μB_per_formula_unit": 0.0, "formation_energy_with_spin_orbit_eV_per_atom": -0.136, "band_gap_with_spin_orbit_eV": 0.0, "states_at_fermi_level_with_spin_orbit_per_eV_per_atom": 0.94, "dimensions_of_bonding": 3, "is_polar": false, "nearest_neighbours_Å": {"Fe–Fe": 2.35, "Fe–Ru": 2.5, "Ta–Ru": 2.86}, "neighbours": {"Ta": "3 Ru at 2.86 Å, 9 Fe (3 at 2.86 and 6 at 2.89 Å) and 4 Ta (3 at 2.98 and 1 at 3.09 Å)", "Fe": "4 Fe (2 at 2.35 and 2 at 2.52 Å), 2 Ru at 2.50 Å and 6 Ta (2 at 2.86 and 4 at 2.89 Å) [icosahedron]", "Ru": "6 Fe at 2.50 Å and 6 Ta at 2.86 Å [icosahedron]"}, "lowest_mixture_of_other_formulas": [{"formula": "TaFe5", "space_group": "F-43m", "share_of_atoms": 0.333, "formation_energy_eV_per_atom": -0.043, "structure_is_from": "Alexandria"}, {"formula": "TaFe2", "space_group": "P6_3/mmc", "share_of_atoms": 0.333, "formation_energy_eV_per_atom": -0.083, "structure_is_from": "the Materials Project"}, {"formula": "TaRu", "space_group": "P2/m", "share_of_atoms": 0.333, "formation_energy_eV_per_atom": -0.429, "structure_is_from": "our own calculations"}], "energy_above_that_mixture_meV_per_atom": 55}, "structure": {"cell": {"a": 4.875, "c": 8.124}, "sites": [["Ta", "4f", "1/3", "2/3", 0.06], ["Fe", "6h", 0.8276, 0.6552, 0.25], ["Ru", "2a", 0, 0, 0]], "relaxed_in": "r²SCAN", "before_relaxation": {"source": "a calculated one from the Alexandria database", "space_group": "P6_3/mmc", "cell": {"a": 4.819, "c": 8.065}, "sites": [["Ta", "4f", "1/3", "2/3", 0.0702], ["Fe", "6h", 0.825, 0.65, 0.25], ["Ru", "2a", 0, 0, 0]]}}, "run_times": {"relaxation_and_ground_state": ["The learned potential PET-OMat, first guess at the structure, which DFT may not use (12 atoms): 10 s on 4 vCPUs (Intel Xeon).", "r²SCAN single point, 5 runs (12 atoms): from 8 s (320 k-points, light settings) to 19 s (320 k-points, spin-polarised, light settings) on 4 vCPUs (AMD EPYC), summing to 77 s.", "r²SCAN single point, 13 runs (spin-polarised): from 12 s (12 atoms, 320 k-points, light settings) to 27 s (24 atoms, 160 k-points, light settings) on 16 vCPUs (AMD EPYC), summing to 3.9 min.", "r²SCAN relaxation, 4 runs (spin-polarised): from 17 s (12 atoms, 320 k-points, 5 steps) to 43 s (12 atoms, 320 k-points, 6 steps) on 16 vCPUs (AMD EPYC), summing to 1.9 min.", "r²SCAN single point with band energies (12 atoms, 600 k-points, bands at 128 k-points, spin-polarised): 23 s on 16 vCPUs (AMD EPYC).", "r²SCAN single point with density of states (12 atoms, 144 k-points, 1,152-point k-mesh for the density of states, spin-polarised): 18 s on 16 vCPUs (AMD EPYC).", "r²SCAN+SOC single point with density of states (12 atoms, 144 k-points, 1,152-point k-mesh for the density of states): 46 s on 16 vCPUs (AMD EPYC).", "Together these used 2.0 vCPU-hours."]}}